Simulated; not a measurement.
{"title": "A matched pair for the selective deposition of HfO₂: HfCpCl₃, with no inhibitor, on oxidised Ru and on SiO₂", "precursor": "HfCpCl₃ [trichloro(cyclopentadienyl)hafnium]", "series": ["Selective deposition: HfCpCl₃ [trichloro(cyclopentadienyl)hafnium], with no inhibitor, on two surfaces. The first is each member in turn, and the second is amorphous SiO₂ with 4.1 OH per nm²", "Selective deposition: each precursor, with no inhibitor, on two surfaces. The first is a disordered RuO₂ layer on Ru(0001), with 3.8 OH per nm² (a model of ruthenium's native oxide), and the second is amorphous SiO₂ with 4.1 OH per nm²"], "method": "Plane-wave PAW DFT, on periodic slabs. Learned potentials quenched any glass and proposed the poses and paths, and r²SCAN+rVV10 refined the lowest, so it gives the structures, bond lengths and charges. The other functionals' energies are single points on those structures, with hybrids only where the slab has a gap. A lower pose or path may exist, and only a few sorts of first reaction were searched.", "known_errors": "Such calculations failed our test of whether they predict a measured selectivity. A kinetic rule, which we fixed beforehand, turned their energies into a call of growth on one surface, on the other, or with no selectivity. It was right for 22 of 50 published cases (44%), where always saying “no selectivity” is right for 25. Of the 25 selective cases it got 6 and had 3 backwards, and it called 9 of the other 25 selective. Where all the functionals agreed it was right for 19 of 38. On 24 further cases it got 11, as does that same guess. This tests the slabs, the energies and that rule together, and says nothing of any one energy's accuracy. The simpler comparisons of rates that are given here weren't tested themselves, and neither they nor the methods' agreement should be read as a forecast of whether or where a film grows. Each surface is one small, ideal patch, which is taken to stay as it is. A rate is that of the most reactive site that was found, however scarce, so a face with few such sites can seem as reactive as one with many. Steps, grain boundaries, dirt, later reactions, the precursor's decomposition in the gas and the growth of nuclei are left out, so a ratio of first steps' rates isn't a film's selectivity. This method's transition states missed our check against measurements: r²SCAN+rVV10 put 18 of 19, mostly of small molecules on silicon and metals, lower against the gas than experiments do, and was off by 0.38 eV on average (76% of their mean size, or 3.7 decades in a rate at 250 °C), and rev-vdW-DF2 by 0.30 eV (59%). A second check judged r²SCAN+rVV10's mean errors by pass marks that we fixed beforehand. Its measurements are mostly of small molecules, and its desorptions mostly of weakly bound ones, near 200 K. The 55 free-energy barriers to desorption from metals were 22% off, mostly too high, which passes, but is no better than guessing one value for all (rev-vdW-DF2 was 30% off, mostly too low, and misses). Without Au and Ag r²SCAN+rVV10's error is 32%, which would miss. The 31 on bare oxides and graphite were 18% off, which passes (rev-vdW-DF2 was 29% off, and misses). The 20 prefactors of desorption were 1.5 decades off, mostly too high, which only just passes, but is no better than guessing one value for all. The 16 free-energy barriers to a first reaction on metals were 26% off, mostly too low, which misses (rev-vdW-DF2 was 26% off, mostly too low, and misses). The 14 free-energy barriers to a layer's decomposition on metals were 51% off, mostly too high, which misses, and is no better than guessing one value for all (rev-vdW-DF2 was 50% off, and misses). The worst was four times too high, in a perfect layer that left its fragments no free site, and 3 more layers gave no value. The 10 chances that a precursor reacts at a collision were 4.2 decades off, too high in 8, which misses, and is no better than guessing one value for all (rev-vdW-DF2 was 4.0 decades off, too high in 8, and misses). About half of those references are our estimates from the dose that saturates a face, whereas the calculation is for its best site. The 12 chances that H₂ or CH₄ reacts at a collision with a metal were 1.6 decades off, too high in 12, which passes (rev-vdW-DF2 was 1.0 decades off, too high in 10, and passes). The 43 full layers' densities were 27% off, which misses. On metals the outcome was right for 42 of 43 molecules that react on heating, and 18 of 27 that leave whole, which misses. Another 5 of its slowest cases hadn't ended. No rate was checked for a precursor of Mo, Ru or Hf, on a native oxide, or for any precursor on a layer. The SiO₂ slab isn't in its lowest form. The values here count from the slab as it was prepared, unless they say otherwise.", "definitions": "Energies are electronic ones, in eV, with no zero-point term. A binding energy, a top and a reaction energy count from the surface and the molecule apart, and are negative where they lie lower. A reaction's top is its highest saddle, or what stands in for one, and its products may lie higher still. Its barrier is that top above the whole molecule's bound state, as it's given. No barrier was searched between that state and the gas or a path's start, so the desorption barrier is taken as the binding's size. A reaction's values are those of the site where its path was followed, and its product may lie lower at another. A table of the fastest reaction's rates takes each method's own fastest at each temperature. A star marks what is bound to the surface, and ·H a molecule or ligand that has taken up a hydrogen.", "rates": {"about": "Rates are by transition-state theory, from each named method's energies on r²SCAN+rVV10's structures, with a value for each temperature. The spread is the range of the methods' logarithms. rev-vdW-DF2 and optB88-vdW are close kin, so their agreement shows little. Gases are ideal, with their translation, rigid rotation, symmetry number and spin. Calculated vibrations are r²SCAN+rVV10's harmonic ones, of the whole molecule and of the surface's light atoms that it engages. A small imaginary one counts as real, and any under 50 cm⁻¹ is raised to that. Estimated vibrations come from a rule of ours, which turns a gas's rigid motions into soft vibrations and is fitted to calculated ones, so their prefactors are only typical ones. On 919 calculated states, most of them outside that fit, it misses the free energy's thermal part by 12% on average (about 13-fold in a rate at 280 °C), and by far more with bulky ligands, so it's shifted to match a like calculated state where there is one. Every site is taken to cover 0.2 nm², to match the calculated one, to ignore its neighbours and to trap each molecule that strikes it while it's empty. Desorption follows from that by detailed balance. “At once” marks a constant over kT/h, about 10¹³ s⁻¹, where this theory fails and no spread is given. A reaction's rate is how fast an unreacted site is converted for good, if that were its only reaction. A product can fall back until its by-product leaves, or until a further step uses it up, which is assumed to take a second. Only the time that a site spends unreacted is counted, so a rate can exceed that step's. The rate includes the wait for a molecule, so it can't exceed the collisions, and methods that all reach that limit may still differ on the barrier. Tunnelling, other conformers and a weakly bound molecule's free gliding are left out, so the spread isn't the whole error. These are single steps on an ideal face, and not rates of growth.", "celsius": [150, 250, 350], "pressures_Pa": {"precursor": 10}}, "surfaces": {"oxidised Ru": {"is": "a disordered RuO₂ layer on Ru(0001), with 3.8 OH per nm² (a model of ruthenium's native oxide)", "note": "This is one patch of 1.6 nm², whose sites differ from each other and from other patches', and it has many forms of much the same energy. Its thickness and oxygen content were set, and not calculated. In r²SCAN+rVV10 some of its Ru have weak moments, which weren't checked against a measurement.", "work_function_eV": {"r²SCAN+rVV10": 5.54}}, "SiO₂": {"is": "amorphous SiO₂ with 4.1 OH per nm²", "note": "This is one patch of 1.5 nm² of one glass, whose sites differ from each other and from other patches'. It has strained small rings, and hollows about 5 Å deep.", "slab's_band_edges_from_the_vacuum_eV": {"r²SCAN+rVV10": {"highest_filled": -8.15, "lowest_empty": -1.93}, "HSE06-D3(BJ)": {"highest_filled": -9.09, "lowest_empty": -1.75}}}}, "precursor_on_the_clean_surfaces": {"oxidised Ru": {"cell": "1.57 nm², 132 atoms before the gas, 1×1 k-points and 540 eV", "doubts": ["Some of these results are doubtful; see the notes after them."], "whole_molecule": {"held_by": "2 bonds between its Hf and the face's O, 2 bonds between its Cl and the face's Ru and 2 hydrogen bonds between its Cl and the face's H", "shortest_distances_Å": {"its Hf to the face's O": 2.07, "its Cl to the face's Ru": 2.4, "its Cl to the face's H": 2.11}, "its_most_stretched_bond": "Hf–Cl, by 12%", "bader_charge_of_the_bound_molecule_e": 0.22, "binding_energy_eV": {"r²SCAN+rVV10": -2.33, "rev-vdW-DF2": -1.59, "optB88-vdW": -1.89, "spread": "0.74 eV (32%)"}, "vibrations": "calculated", "desorption": {"log10_prefactor_per_second_at_250_C": 19.0, "log10_rate_constant_per_second": {"r²SCAN+rVV10": [-7.5, -2.4, 1.0], "rev-vdW-DF2": [1.3, 4.7, 7.0], "optB88-vdW": [-2.2, 1.9, 4.6], "spread": [8.8, 7.1, 6.0]}}}, "fastest_reaction_by_r²SCAN+rVV10_at_250_C": {"equation": "O–H* + HfCpCl₃ → O–HfCl₃* + CpH", "sort": "exchange of its C₅H₅ with the face's O–H", "lengths_at_its_top_Å": {"O–H, parting": 1.31, "H–C, forming": 1.33, "Hf–O, forming": 2.0}, "barrier_eV": {"r²SCAN+rVV10": 1.13, "rev-vdW-DF2": 1.04, "optB88-vdW": 1.02, "spread": "0.11 eV (10%)"}, "top_eV": {"r²SCAN+rVV10": -1.2, "rev-vdW-DF2": -0.55, "optB88-vdW": -0.87, "spread": "0.65 eV (54%)"}, "reaction_energy_with_the_by_product_in_the_gas_eV": {"r²SCAN+rVV10": -0.82, "rev-vdW-DF2": -0.29, "optB88-vdW": -0.52, "spread": "0.53 eV (65%)"}, "desorption_barrier_of_the_by_product_eV": {"r²SCAN+rVV10": 0.91, "rev-vdW-DF2": 0.74, "optB88-vdW": 0.89, "spread": "0.17 eV (19%)"}, "vibrations": "calculated", "log10_prefactor_per_second_at_250_C": 13.4}, "log10_rate_of_the_fastest_reaction_per_site_per_second": {"r²SCAN+rVV10": [1.4, 3.7, 4.0], "rev-vdW-DF2": [2.8, 3.8, 3.2], "optB88-vdW": [2.8, 4.0, 4.0], "spread": [1.4, 0.3, 0.8]}, "other_reactions": [{"equation": "HfCpCl₃ → Hf(C₅H₅)Cl₂* + Cl*", "doubts": ["Some of these results are doubtful; see the notes after them."], "r²SCAN+rVV10": {"reaction_energy_eV": -2.42}, "notes_on_the_results": {"doubts": ["At 250 °C its product mostly falls back.", "Its top has no imaginary vibration among the atoms that were moved, so it's very flat, or needs more of the face to move.", "Its reaction energy is that of a lower form of the product, to which no way was calculated."]}}, {"equation": "O–H* + HfCpCl₃ → O–Hf(C₅H₅)Cl₂* + HCl", "r²SCAN+rVV10": {"top_eV": -0.57, "reaction_energy_with_the_by_product_in_the_gas_eV": -0.65}}], "notes_on_the_results": {"doubts": ["In r²SCAN+rVV10 the sizes of the face's moments grow by 4 μB in all under the bound molecule, and the binding includes that change.", "The single point of the bound molecule has a force of 0.27 eV/Å, where the run that made its structure had 0.02."]}}, "SiO₂": {"cell": "1.45 nm², 101 atoms before the gas, 1×1 k-points and 540 eV", "whole_molecule": {"held_by": "2 bonds between its Hf and the face's O and 3 hydrogen bonds between its Cl and the face's H", "shortest_distances_Å": {"its Hf to the face's O": 2.35, "its Cl to the face's H": 2.23}, "its_most_stretched_bond": "Hf–Cl, by 6%", "bader_charge_of_the_bound_molecule_e": -0.01, "binding_energy_eV": {"r²SCAN+rVV10": -1.14, "rev-vdW-DF2": -0.85, "optB88-vdW": -1.12, "HSE06-D3(BJ)": -1.18, "ωB97M-V": -1.29, "spread": "0.44 eV (39%)"}, "vibrations": "calculated", "desorption": {"log10_prefactor_per_second_at_250_C": 19.0, "log10_rate_constant_per_second": {"r²SCAN+rVV10": [6.9, 9.2, 10.8], "rev-vdW-DF2": [10.3, 12.0, "at once"], "optB88-vdW": [7.1, 9.4, 10.9], "HSE06-D3(BJ)": [6.4, 8.8, 10.5], "ωB97M-V": [5.1, 7.8, 9.6], "spread": [5.2, 4.2, null]}}}, "fastest_reaction_by_r²SCAN+rVV10_at_250_C": {"equation": "O–H* + HfCpCl₃ → O–Hf(C₅H₅)Cl₂* + HCl", "doubts": ["Some of these results are doubtful; see the notes after them."], "sort": "exchange of its Cl with the face's O–H", "lengths_at_its_top_Å": {"O–H, parting": 1.41, "H–Cl, forming": 1.41, "Hf–O, forming": 2.04}, "barrier_eV": {"r²SCAN+rVV10": 0.72, "rev-vdW-DF2": 0.53, "optB88-vdW": 0.58, "HSE06-D3(BJ)": 0.67, "ωB97M-V": 0.94, "spread": "0.41 eV (57%)"}, "top_eV": {"r²SCAN+rVV10": -0.41, "rev-vdW-DF2": -0.32, "optB88-vdW": -0.54, "HSE06-D3(BJ)": -0.5, "ωB97M-V": -0.35, "spread": "0.22 eV (54%)"}, "reaction_energy_with_the_by_product_in_the_gas_eV": {"r²SCAN+rVV10": -0.43, "rev-vdW-DF2": -0.41, "optB88-vdW": -0.58, "HSE06-D3(BJ)": -0.58, "ωB97M-V": -0.48, "spread": "0.17 eV (40%)"}, "desorption_barrier_of_the_by_product_eV": {"r²SCAN+rVV10": 0.35, "rev-vdW-DF2": 0.31, "optB88-vdW": 0.39, "HSE06-D3(BJ)": 0.37, "ωB97M-V": 0.34, "spread": "0.08 eV (23%)"}, "vibrations": "calculated", "log10_prefactor_per_second_at_250_C": 12.6, "notes_on_the_results": {"doubts": ["Another proposed path, which might be lower, came to nothing in DFT.", "A path with a saddle 0.38 eV lower was passed over, for its poorer product or its other stages."]}}, "log10_rate_of_the_fastest_reaction_per_site_per_second": {"r²SCAN+rVV10": [2.9, 1.9, 1.2], "rev-vdW-DF2": [1.9, 1.0, 0.5], "optB88-vdW": [4.0, 3.1, 2.3], "HSE06-D3(BJ)": [3.8, 2.7, 1.9], "ωB97M-V": [2.1, 1.3, 0.7], "spread": [2.1, 2.1, 1.8]}, "other_reactions": [{"equation": "O–H* + HfCpCl₃ → O–HfCl₃* + CpH", "r²SCAN+rVV10": {"top_eV": -0.02, "reaction_energy_with_the_by_product_in_the_gas_eV": -0.46}, "notes_on_the_results": {"doubts": ["A neighbouring proton served, and at the path's end its group hasn't got the reacting group's own in return."]}}]}}, "comparison": {"about": "These are calculated steps on ideal slabs, and no forecast of whether or where a film grows, even where the methods agree. A rule that we built on such steps called 22 of 50 published cases of selective deposition rightly (44%), where always saying “no selectivity” gets 25. What follows comes from the same states as the rates above. The precursor's uptake is how often an empty site gains it for at least a second. Where the bound molecule stays that long, every collision is assumed to count, less any that a calculated saddle before that state turns back. Otherwise it's the collisions times the chance of its likeliest reaction that leaves its central atom there. It has a range where a product can fall back or carry that atom off, or where the whole molecule, if it ignored its neighbours, would fill most sites but leaves within a second, as the further step that uses that state up takes a second or no time. Where r²SCAN+rVV10 has a by-product leave within that second, its calculated exit is the further step, and gives no range.", "log10_of_the_precursor's_uptake_on_oxidised Ru_over_that_on_SiO₂": {"r²SCAN+rVV10": [1.2, 2.2, 2.8], "rev-vdW-DF2": [2.2, 2.8, 2.7], "optB88-vdW": [0.2, 1.0, 1.8], "spread": [2.0, 1.8, 1.0]}, "at_250_C": "By r²SCAN+rVV10, on oxidised Ru the precursor binds by 2.3 eV and stays, and is assumed to be taken up at every collision, which is an upper limit, as any barrier on its way in is left out. On SiO₂ the precursor is taken up by reacting (O–H* + HfCpCl₃ → O–Hf(C₅H₅)Cl₂* + HCl), at about 10^2 s⁻¹. On SiO₂ that reaction may have an easier way than the one that is given, so the rate may be too low. Its calculated uptake is at least tenfold faster on oxidised Ru by all 3 methods. It's over 1 s⁻¹ on both by all 3 methods."}, "run_times": {"about": "Measured hours of all the calculations that this pair draws on, most of which other records share. A card is a GPU.", "programs": ["dft", "dft", "PET-MAD-S 1.6.0", "PET-OMat-S 1.0.0", "dft-python", "dft-python", "simple-dftd3 1.7"], "r²SCAN+rVV10": {"core_hours": 2403.49, "card_hours": 1.05}, "rev-vdW-DF2": {"core_hours": 89.49}, "optB88-vdW": {"core_hours": 83.84}, "HSE06-D3(BJ)": {"core_hours": 12.48, "card_hours": 0.01}, "ωB97M-V": {"core_hours": 29.15, "card_hours": 0.02}, "searches, and other runs": {"core_hours": 1080.39, "card_hours": 0.08}}}